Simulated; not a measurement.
{"formula": "Sn4O(PO4)2", "space_group": "P2_1/c", "property": "Bader charges", "method": {"name": "r²SCAN, with Bader's analysis of the density", "program": "our DFT code", "known_error": "In our tests on over 100 crystals, our DFT code's and VASP's mean charges of an element differed by 0.01 e in the median, and by about 0.3 e at most, in perchlorates, where our DFT code's match a calculation with all the electrons."}, "notes": ["Sites are numbered by element in the order of the structure's list, and are given only where an element's atoms differ by 0.05 e or more.", "A Bader charge is not an oxidation state: in a salt it's usually smaller, and in an alloy it also counts how the atoms share the space.", "Our own script averages the atoms' charges, and gives any maximum of the density on a bond between two like atoms of a non-metal or metalloid to those atoms.", "The values leave out spin–orbit coupling.", "The remaining notes are on the crystal's structure and ground state.", "A crystal with this formula and space group has been made, but this one began from another, predicted structure, and needn't have the same arrangement of atoms.", "The gap in r²SCAN is typically 20 to 30% too narrow, by our tests."], "values": {"mean_charges_e": {"Sn": 1.47, "P": 3.87, "O": -1.51}, "charges_of_unlike_sites_e": {"O1": -1.54, "O2": -1.56, "O3": -1.51, "O4": -1.54, "O5": -1.32, "O6": -1.53, "O7": -1.55, "O8": -1.55, "O9": -1.53}, "mean_basin_volumes_Å3": {"Sn": 23.7, "P": 2.8, "O": 15.3}}, "structure": {"cell": {"a": 9.511, "b": 7.155, "c": 14.867, "beta": 109.22}, "sites": [["Sn", "4e", 0.0533, 0.2294, 0.3624], ["Sn", "4e", 0.2877, 0.0541, 0.6011], ["Sn", "4e", 0.3033, 0.5745, 0.5865], ["Sn", "4e", 0.3342, 0.7509, 0.3166], ["P", "4e", 0.034, 0.7061, 0.3814], ["P", "4e", 0.3688, 0.2483, 0.3218], ["O", "4e", 0.0185, 0.0031, 0.1195], ["O", "4e", 0.0906, 0.1603, 0.6207], ["O", "4e", 0.082, 0.7473, 0.2915], ["O", "4e", 0.1739, 0.743, 0.4679], ["O", "4e", 0.2542, 0.7064, 0.1672], ["O", "4e", 0.2427, 0.1372, 0.8396], ["O", "4e", 0.3118, 0.0495, 0.2913], ["O", "4e", 0.4142, 0.1524, 0.7425], ["O", "4e", 0.4904, 0.7472, 0.0891]], "relaxed_in": "r²SCAN", "starting_structure": "a calculated one from the Alexandria database"}, "ground_state": {"method": "r²SCAN", "program": "our DFT code", "energy_above_hull_meV_per_atom": 15, "magnetic_order": "none"}, "notes_on_the_results": {"notes": ["The remaining notes are on the crystal's structure and ground state.", "Another structure of this formula, one from the Materials Project in space group P2_1/c too but with its atoms arranged differently, lies 12 meV per atom below the crystal."]}, "run_times": {"this_property": ["Our DFT code, r²SCAN single point with Bader charges (60 atoms, 50 k-points): 1.8 min on 16 vCPUs (Intel Xeon)."]}}